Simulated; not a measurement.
{"formula": "BaHBr", "space_group": "P4/nmm", "property": "large polarons", "method": {"name": "r²SCAN+rVV10, by Fröhlich's model and Feynman's solution of it, from the band masses, the Born charges and the vibrations at Γ, with the response to a field in r²SCAN", "program": "dft", "known_error": "In our tests on six simple semiconductors and halides, the electrons' coupling lay within 20% of the value that follows from measurements in five (listed by Devreese, arXiv:cond-mat/0004497) and was half of it in CuCl (whose measured phonon we took from memory), and holes, edges of d or f bands and compounds of Pb, Bi or Po weren't tested."}, "notes": ["Spin–orbit coupling is left out. Where an edge is made of the levels of Br, other than s levels, it can change that carrier's mass severalfold, and the other values change with the mass.", "Masses are in electron masses, at the polar phonons' energy from each band edge, and α is the Fröhlich coupling. The model leaves out short-range forces, which can trap a carrier whatever its α.", "The remaining notes are on the crystal's structure and ground state.", "The gap in r²SCAN+rVV10 is typically 20 to 30% too narrow, by our tests."], "structure": {"origin_choice": 2, "cell": {"a": 4.52, "c": 7.32}, "sites": [["Ba", "2c", 0.25, 0.25, 0.1943], ["H", "2a", 0.75, 0.25, 0], ["Br", "2c", 0.25, 0.25, 0.6568]], "relaxed_in": "r²SCAN+rVV10", "starting_structure": "a measured one from the Crystallography Open Database"}, "values": {"electron_frohlich_coupling": 2.29, "electron_polaron_binding_meV": 92, "electron_polaron_mass_m_e": 0.81, "hole_frohlich_coupling": 3.38, "hole_polaron_binding_meV": 142, "hole_polaron_mass_m_e": 2.7, "mean_longitudinal_polar_phonon_meV": 39}, "ground_state": {"method": "r²SCAN+rVV10", "program": "dft", "energy_above_hull_meV_per_atom": 0, "magnetic_order": "none"}, "notes_on_the_results": {"notes": ["ε∞ is 3.72 and ε₀ is 8.47, and 1/ε∞ − 1/ε₀, as a mean over directions, is 0.151. The longitudinal polar modes that screen most lie between 16 and 117 meV. One mean stands for them only roughly.", "Electrons, at Z: the conductivity mass is 0.51, and α uses ⟨√m⟩² = 0.52. Summed over the polar modes, α is 2.29, and with a mean phonon of 39 meV the length √(ħ/2mω) is 13.7 Å. The polaron is bound by 91.6 meV, and its mass is 0.81.", "Holes, at Z: the conductivity mass is 1.0, and α uses ⟨√m⟩² = 1.2. Summed over the polar modes, α is 3.38, and with a mean phonon of 40 meV the length √(ħ/2mω) is 8.9 Å. The polaron is bound by 142 meV, and its mass is 2.7. With the band's anisotropy, the coupling adds to the polaron's mass, to first order, as α = 4.36 would in a round band. By direction and band, the masses run from about 0.44 to 2.3 or more, so one mass stands for them only roughly.", "Each band within 0.12 eV of an edge is calculated out to 0.4 Å⁻¹ from it, and interpolated smoothly between the calculated directions. The conductivity mass is from the carriers' mean squared speed in those bands, by Boltzmann's weights. Their kT is set to two fifths of the phonons' energy, so that a parabolic band's current would be carried at that energy.", "For the coupling and the range of masses, a band is taken as a parabola in each direction, which understates α and the polaron's mass where it flattens further out. Where it doesn't reach the phonons' energy, the parabola is fitted where it comes nearest to that, and is rough. In the coupling, a split-off band counts by its Boltzmann factor at 300 K, or is left out if it's over 0.04 eV away and flat in some direction. A polaron's mass is the conductivity mass times the factor that Feynman's whole solution gives for the ellipsoid that best fits its band."]}, "run_times": {"this_property": ["r²SCAN+rVV10 finite-difference Γ-point phonons with their ground state (6 atoms, 64 k-points): 23 s on 4 vCPUs (AMD EPYC 9R45).", "r²SCAN DFPT permittivity and Born charges with their ground state (6 atoms, 64 k-points, further k-points of its own for the field's response): 10 s on 4 vCPUs (AMD EPYC).", "r²SCAN+rVV10 single point with band energies (6 atoms, 64 k-points, bands at 49 k-points): 11 s on 4 vCPUs (Intel Xeon).", "Together these used 2.9 vCPU-minutes."]}}